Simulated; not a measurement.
{"formula": "SnGe7Te8", "space_group": "R3m", "property": "surface energy and band edges", "of": {"face": "(0 1 -1 5)", "terminations": ["4 Te, with 4 Ge at 0.63 Å beneath it as cut", "Sn, with 3 Ge at 0.11 Å beneath it as cut"]}, "method": {"name": "r²SCAN+rVV10 on a slab, with HSE06 for the band edges that are marked so", "program": "dft", "known_error": "In our tests on ten faces, ionisation energies were on average 0.4 eV off in HSE06 and 0.8 in r²SCAN, and up to 1.1 and 1.7 too low (MgO), and seven faces' affinities 0.3 and 0.4 eV off on average, and up to 0.9 and 1.2; the surface energy is untested."}, "notes": ["The slab's two sides differ, so its energy and stress are their means, and any pair of numbers is in the order of the terminations.", "The slab is bare and stoichiometric. A learned potential (PET-OMat) chose its cut and starting positions, from which r²SCAN+rVV10 relaxed it, with its middle held. A reconstruction may have been missed.", "The remaining notes are on the crystal's structure and ground state.", "The ground state's two gaps alone don't show whether spin–orbit coupling has inverted the bands."], "caution": "Some of these results are doubtful; see the notes after them.", "structure": {"cell": {"a": 8.415, "c": 21.837}, "sites": [["Sn", "3a", 0, 0, 0], ["Ge", "3a", 0, 0, 0.4979], ["Ge", "9b", 0.1672, 0.8328, 0.3267], ["Ge", "9b", 0.1662, 0.8338, 0.8279], ["Te", "3a", 0, 0, 0.2611], ["Te", "3a", 0, 0, 0.7614], ["Te", "9b", 0.1619, 0.8381, 0.5923], ["Te", "9b", 0.1685, 0.8315, 0.0964]], "relaxed_in": "r²SCAN+rVV10", "starting_structure": "an ordered model of a disordered alloy, made by putting other elements into a structure from the Materials Project or the Crystallography Open Database and relaxing it with the learned potential PET-OMat", "slab": {"atoms": 80, "thickness_A": 18.7, "surface_cell": {"a": 8.42, "b": 14.77, "gamma": 73.5}}}, "values": {"mean_surface_energy_J_per_m2": 0.36, "ionisation_energy_eV": [4.47, 4.35], "electron_affinity_eV": [4.09, 3.98], "ionisation_energy_hse06_eV": [4.55, 4.34], "electron_affinity_hse06_eV": [3.99, 3.79], "mean_tensile_surface_stress_averaged_over_directions_N_per_m": 0.3, "outer_atoms_move_out_from_slab_middle_A": [{"Te": -0.11}, {"Sn": -0.04}]}, "ground_state": {"method": "r²SCAN+rVV10", "program": "dft", "energy_above_hull_meV_per_atom": 30, "magnetic_order": "none"}, "notes_on_the_results": {"notes": ["The cut breaks 4.2 Ge–Te (2.81 to 3.13 Å) and 2.5 Sn–Te (3.23 Å) bonds per nm², besides 10.1 Ge–Te (3.26 to 3.30 Å) contacts, for the two new faces together.", "The values leave out spin–orbit coupling, which takes the crystal's gap from 0.37 to 0.35 eV, and can move both band edges. If it inverts the bands, the real face may have states that cross the gap.", "Another cut of this face gives 0.37 J/m², as the mean of its two sides.", "The remaining notes are on the crystal's structure and ground state.", "In r²SCAN+rVV10, a gap as narrow as this crystal's is often half the real one, or less."]}, "run_times": {"this_property": ["The learned potential PET-OMat, first guess at the structure, which DFT may not use (16 atoms): 10 s on 4 vCPUs (Intel Xeon).", "The learned potential PET-OMat, screening and relaxations of candidate slabs, 5 runs (at most 128 atoms): from 44 s (1 face) to 3.5 min (13 faces) on 16 vCPUs, summing to 7.8 min.", "r²SCAN+rVV10 single point, 29 runs: from 15 s (48 atoms, 4 k-points, cell with vacuum) to 6.6 min (96 atoms, 28 k-points, cell with vacuum) on 16 vCPUs, summing to 48 min.", "r²SCAN+rVV10 single point, 6 runs: from 32 s (16 atoms, 80 k-points) to 2.8 min (32 atoms, 40 k-points) on 4 vCPUs, summing to 8.1 min.", "r²SCAN+rVV10 relaxation in a fixed cell (48 atoms, 9 k-points, cell with vacuum, 5 steps): 6 s on one H100 GPU.", "r²SCAN+rVV10 relaxation in a fixed cell, 7 runs (cell with vacuum): from 58 s (48 atoms, 9 k-points, 5 steps) to 3.3 min (80 atoms, 9 k-points, 6 steps) on 16 vCPUs (AMD EPYC), summing to 14 min.", "r²SCAN+rVV10 single point with band energies, 4 runs (80 atoms, cell with vacuum): from 4.2 min (12 k-points, bands at 17 k-points) to 5.0 min (8 k-points, bands at 15 k-points) on 16 vCPUs, summing to 18 min.", "r²SCAN+rVV10 single point with band energies (16 atoms, 50 k-points, bands at 1 k-point): 17 s on 4 vCPUs (AMD EPYC).", "HSE06 single point with band energies (16 atoms, 50 k-points, bands at 3 k-points): 63 s on 16 vCPUs (AMD EPYC).", "HSE06 single point, 4 runs (48 atoms, 4 k-points, cell with vacuum): 31 to 87 min each on 32 vCPUs (AMD EPYC), summing to 4.2 h.", "Together these used 158 vCPU-hours and 6 s of an H100.", "These runs were for 9 cuts of its faces together."]}}